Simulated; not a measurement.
{"formula": "CsEr2Cu3S5", "space_group": "Cmcm", "property": "Bader charges", "method": {"name": "r²SCAN, with Bader's analysis of the density", "program": "our DFT code", "known_error": "In our tests on ten compounds of lanthanides with 4f in the core, our DFT code's charge on the lanthanide was 0.03 to 0.08 e higher than VASP's, and no other element's differed by more."}, "notes": ["Sites are numbered by element in the order of the structure's list, and are given only where an element's atoms differ by 0.05 e or more.", "A Bader charge is not an oxidation state: in a salt it's usually smaller, and in an alloy it also counts how the atoms share the space.", "Our own script averages the atoms' charges, and gives any maximum of the density on a bond between two like atoms of a non-metal or metalloid to those atoms.", "The remaining notes are on the crystal's structure and ground state.", "Er is calculated as trivalent, with its 4f electrons held in the core, so their moment and levels are left out. Its PAW file is pslibrary's, regenerated with an added f projector that was set by agreement with VASP.", "r²SCAN puts Cu's and Ag's filled d levels too high, so such a compound's gap is typically 0.6 to 1.1 eV too narrow, and can close."], "values": {"mean_charges_e": {"Cs": 0.79, "Er": 1.93, "Cu": 0.46, "S": -1.21}, "charges_of_unlike_sites_e": {"Cu1": 0.42, "Cu2": 0.48, "S1": -1.16, "S2": -1.25, "S3": -1.19}, "mean_basin_volumes_Å3": {"Cs": 31.9, "Er": 14.4, "Cu": 13.9, "S": 25.2}}, "structure": {"cell": {"a": 3.925, "b": 13.977, "c": 16.665}, "sites": [["Cs", "4c", 0, 0.0634, 0.25], ["Er", "8f", 0, 0.1929, 0.5921], ["Cu", "4c", 0, 0.3445, 0.25], ["Cu", "8f", 0, 0.4173, 0.5364], ["S", "4c", 0, 0.7692, 0.25], ["S", "8f", 0, 0.1695, 0.0676], ["S", "8f", 0, 0.4366, 0.1084]], "relaxed_in": "r²SCAN", "starting_structure": "a measured one from the Crystallography Open Database"}, "ground_state": {"method": "r²SCAN", "program": "our DFT code", "energy_above_hull_meV_per_atom": 0, "magnetic_order_without_4f_moments": "none"}, "run_times": {"this_property": ["Our DFT code, r²SCAN single point with Bader charges (22 atoms, 96 k-points): 43 s on 16 vCPUs (AMD EPYC)."]}}